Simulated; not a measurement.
{"formula": "NH3BH3", "space_group": "Cmc2_1", "property": "phonon spectrum", "method": {"name": "harmonic phonons by finite displacements in r²SCAN+rVV10", "program": "The DFT code for the forces and phonopy 4.13 for the interpolation, with our own scripts for the force constants and sums", "known_error": "In our tests of r²SCAN on insulators without moments, the highest optical frequency at Γ, without any longitudinal shift, was typically 1.3% from the measured one (91 crystals) and the entropy at 298 K 1.2% (62), with nine in ten within about 6 and 4%, but one soft polar mode was 30% too low."}, "notes": ["The force constants are from frozen waves at 10 distinct wavevectors, on a superlattice that is at least 11 Å across.", "The LO–TO splitting is from Born charges and ε∞ found by perturbation theory with r²SCAN.", "The optical frequencies at Γ are without the shift of the longitudinal modes.", "The sums over the modes are given whether or not the crystal survives to each temperature, and leave out anharmonicity and thermal expansion.", "The low modes, which move whole molecules or free atoms against one another, weren't tested against measurement.", "An instability between the calculated wavevectors could be missed, as could a weak one to a uniform strain.", "The Debye temperature is that of a Debye spectrum with the same mean frequency, and can lie far from the usual one, which rests on the sound waves.", "The dispersion's lines are in the reciprocal axes of the conventional cell, and run from Γ up to the wave that doubles the primitive cell. A point with * is interpolated, which is least sure for the lowest branches, and can make a real mode imaginary. At ζ = 0 the longitudinal modes have their shift for that direction.", "Wavevectors q are in the reciprocal axes of the conventional cell.", "The remaining notes are on the crystal's structure and ground state.", "In a crystal of molecules, the gap in r²SCAN+rVV10 was typically 35 to 45% narrower than by G₀W₀ in our tests."], "caution": "Some of these results are doubtful; see the notes after them.", "structure": {"cell": {"a": 5.98, "b": 6.585, "c": 6.027}, "sites": [["N", "4a", 0, 0.2166, 0], ["H", "4a", 0, 0.2391, 0.3801], ["H", "4a", 0, 0.3065, 0.8618], ["H", "8b", 0.1378, 0.1259, 0.9887], ["H", "8b", 0.1671, 0.4569, 0.2154], ["B", "4a", 0, 0.3506, 0.2189]], "relaxed_in": "r²SCAN+rVV10", "starting_structure": "a calculated one from the Materials Project"}, "values": {"has_imaginary_modes": false, "highest_frequency_cm-1": 3497, "optical_frequencies_at_gamma_cm-1": [128, 144, 163, 181, 192, 196, 196, 219, 237, 367, 372, 741, 744, 745, 753, 821, 826, 1086, 1088, 1090, 1107, 1178, 1197, 1199, 1202, 1207, 1209, 1404, 1427, 1624, 1624, 1628, 1632, 2384, 2393, 2403, 2412, 2412, 2428, 3381, 3386, 3452, 3455, 3478, 3482], "highest_longitudinal_frequency_at_gamma_cm-1": 3497, "frequencies_at_zone_boundary_cm-1": {"q = (1/2, 1/2, 0)": [69, 85, 135, 138, 149, 164, 172, 172, 194, 206, 217, 229, 370, 372, 724, 736, 749, 749, 826, 827, 1086, 1092, 1097, 1113, 1185, 1189, 1200, 1202, 1208, 1210, 1414, 1421, 1627, 1628, 1632, 1648, 2390, 2390, 2408, 2414, 2422, 2447, 3381, 3390, 3455, 3455, 3478, 3489], "q = (1/2, 1/2, 1/2)": [71, 71, 114, 114, 167, 167, 184, 184, 202, 202, 215, 215, 371, 371, 731, 731, 747, 747, 826, 826, 1082, 1082, 1107, 1107, 1188, 1188, 1201, 1201, 1210, 1210, 1418, 1418, 1628, 1628, 1641, 1641, 2390, 2390, 2411, 2411, 2434, 2434, 3386, 3386, 3455, 3455, 3482, 3482], "q = (0, 0, 1/2)": [81, 81, 92, 92, 144, 144, 169, 169, 215, 215, 235, 235, 370, 370, 741, 741, 748, 748, 825, 825, 1089, 1089, 1096, 1096, 1197, 1197, 1200, 1200, 1209, 1209, 1423, 1423, 1627, 1627, 1628, 1628, 2390, 2390, 2407, 2407, 2428, 2428, 3386, 3386, 3454, 3454, 3480, 3480], "q = (1, 0, 1/2)": [92, 92, 130, 130, 156, 156, 169, 169, 202, 202, 209, 209, 370, 370, 729, 729, 739, 739, 828, 828, 1093, 1093, 1104, 1104, 1189, 1189, 1200, 1200, 1207, 1207, 1423, 1423, 1632, 1632, 1646, 1646, 2394, 2394, 2414, 2414, 2431, 2431, 3387, 3387, 3459, 3459, 3479, 3479], "q = (1, 0, 0)": [100, 104, 114, 143, 147, 148, 173, 190, 203, 204, 204, 205, 369, 371, 721, 736, 737, 741, 825, 832, 1091, 1100, 1102, 1109, 1188, 1189, 1199, 1200, 1205, 1210, 1418, 1430, 1622, 1639, 1642, 1656, 2392, 2394, 2411, 2418, 2432, 2432, 3384, 3390, 3453, 3467, 3477, 3480]}, "dispersion_cm-1": {"(ζ, 0, 0)": {"ζ = 0": [0, 0, 0, 128, 156, 163, 181, 192, 196, 196, 219, 292, 367, 372, 741, 744, 745, 753, 821, 826, 1086, 1088, 1090, 1115, 1178, 1197, 1201, 1202, 1207, 1209, 1404, 1427, 1624, 1624, 1628, 1638, 2384, 2393, 2403, 2412, 2428, 2450, 3381, 3386, 3452, 3455, 3478, 3497], "ζ = 1/2": [75, 76, 128, 133, 155, 166, 178, 180, 199, 208, 208, 237, 371, 371, 728, 740, 744, 745, 826, 828, 1085, 1095, 1099, 1111, 1183, 1191, 1200, 1201, 1208, 1210, 1410, 1421, 1627, 1628, 1635, 1650, 2388, 2393, 2409, 2416, 2428, 2442, 3383, 3387, 3454, 3457, 3478, 3491], "ζ = 1": [100, 104, 114, 143, 147, 148, 173, 190, 203, 204, 204, 205, 369, 371, 721, 736, 737, 741, 825, 832, 1091, 1100, 1102, 1109, 1188, 1189, 1199, 1200, 1205, 1210, 1418, 1430, 1622, 1639, 1642, 1656, 2392, 2394, 2411, 2418, 2432, 2432, 3384, 3390, 3453, 3467, 3477, 3480]}, "(0, ζ, 0)": {"ζ = 0": [0, 0, 0, 128, 144, 163, 181, 192, 196, 200, 237, 274, 367, 372, 743, 744, 745, 753, 821, 826, 1086, 1088, 1102, 1107, 1178, 1199, 1199, 1202, 1207, 1214, 1404, 1432, 1624, 1627, 1628, 1632, 2384, 2398, 2403, 2412, 2412, 2452, 3381, 3386, 3452, 3470, 3478, 3482], "ζ = 1/2": [71, 90, 94, 129, 157, 161, 172, 176, 194, 202, 221, 243, 369, 371, 725, 740, 746, 748, 823, 830, 1091, 1095, 1096, 1110, 1182, 1194, 1200, 1200, 1206, 1211, 1416, 1428, 1623, 1629, 1637, 1644, 2388, 2396, 2407, 2415, 2420, 2446, 3381, 3390, 3452, 3467, 3478, 3481], "ζ = 1": [100, 104, 114, 143, 147, 148, 173, 190, 203, 204, 204, 205, 369, 371, 721, 736, 737, 741, 825, 832, 1091, 1100, 1102, 1109, 1188, 1189, 1199, 1200, 1205, 1210, 1418, 1430, 1622, 1639, 1642, 1656, 2392, 2394, 2411, 2418, 2432, 2432, 3384, 3390, 3453, 3467, 3477, 3480]}, "(0, 0, ζ)": {"ζ = 0": [0, 0, 0, 128, 144, 172, 181, 192, 196, 219, 231, 237, 367, 372, 741, 745, 746, 753, 821, 826, 1086, 1090, 1097, 1107, 1197, 1198, 1199, 1202, 1207, 1209, 1421, 1427, 1624, 1624, 1630, 1632, 2387, 2393, 2403, 2412, 2428, 2428, 3386, 3386, 3454, 3455, 3478, 3482], "ζ = 1/4*": [39, 53, 58, 114, 152, 157, 177, 180, 198, 227, 230, 236, 368, 372, 742, 743, 746, 751, 822, 826, 1088, 1089, 1094, 1103, 1197, 1197, 1200, 1201, 1208, 1209, 1421, 1425, 1625, 1625, 1629, 1631, 2388, 2392, 2404, 2410, 2428, 2428, 3386, 3386, 3454, 3455, 3479, 3481], "ζ = 1/2": [81, 81, 92, 92, 144, 144, 169, 169, 215, 215, 235, 235, 370, 370, 741, 741, 748, 748, 825, 825, 1089, 1089, 1096, 1096, 1197, 1197, 1200, 1200, 1209, 1209, 1423, 1423, 1627, 1627, 1628, 1628, 2390, 2390, 2407, 2407, 2428, 2428, 3386, 3386, 3454, 3454, 3480, 3480]}}, "density_of_states": {"bin_width_cm-1": 200, "percent_of_modes": [18, 11, 0, 8, 4, 13, 7, 4, 8, 0, 0, 4, 8, 0, 0, 0, 4, 8]}, "mean_frequency_cm-1": 1319, "mean_frequency_by_element_cm-1": {"N": 629, "H": 1550, "B": 625}, "debye_temperature_of_the_mean_frequency_K": 2531, "widest_gap_cm-1": 929, "branch_groups": [{"branches": 12, "range_cm-1": [0, 292], "kinetic_energy_percent": {"H": 40, "N": 32, "B": 29}}, {"branches": 2, "range_cm-1": [367, 372], "kinetic_energy_percent": {"H": 98}}, {"branches": 4, "range_cm-1": [721, 753], "kinetic_energy_percent": {"H": 95}}, {"branches": 2, "range_cm-1": [821, 832], "kinetic_energy_percent": {"B": 45, "N": 36, "H": 19}}, {"branches": 4, "range_cm-1": [1082, 1115], "kinetic_energy_percent": {"H": 71, "B": 16, "N": 13}}, {"branches": 6, "range_cm-1": [1178, 1214], "kinetic_energy_percent": {"H": 92}}, {"branches": 2, "range_cm-1": [1404, 1432], "kinetic_energy_percent": {"H": 85, "N": 15}}, {"branches": 4, "range_cm-1": [1622, 1657], "kinetic_energy_percent": {"H": 96}}, {"branches": 6, "range_cm-1": [2384, 2452], "kinetic_energy_percent": {"H": 93}}, {"branches": 2, "range_cm-1": [3381, 3390], "kinetic_energy_percent": {"H": 97}}, {"branches": 2, "range_cm-1": [3452, 3470], "kinetic_energy_percent": {"H": 92}}, {"branches": 2, "range_cm-1": [3477, 3497], "kinetic_energy_percent": {"H": 92}}], "zero_point_energy_meV_per_atom": 245.4, "vibrational_free_energy_meV_per_atom": {"50 K": 245, "100 K": 244, "200 K": 239, "298 K": 231, "600 K": 189, "1000 K": 99}, "vibrational_entropy_J_per_K_mol_atoms": {"50 K": 0.8, "100 K": 2.8, "200 K": 6.6, "298 K": 9.6, "600 K": 17.3, "1000 K": 25.4}, "isochoric_heat_capacity_J_per_K_mol_atoms": {"50 K": 1.7, "100 K": 4.2, "200 K": 6.6, "298 K": 8.5, "600 K": 13.8, "1000 K": 18.1}, "isochoric_specific_heat_at_298_K_J_per_g_K": 2.21, "mean_on_site_force_constant_N_per_m": {"N": 933, "H": 209, "B": 513}, "rms_displacement_along_one_axis_at_298_K_Å": {"N": 0.189, "H": 0.262, "B": 0.178}, "rms_displacement_along_one_axis_at_0_K_Å": {"N": 0.084, "H": 0.163, "B": 0.085}, "rms_displacement_by_axis_at_298_K_Å": {"N": {"a": 0.185, "b": 0.182, "c": 0.201}, "H": {"a": 0.271, "b": 0.256, "c": 0.259}, "B": {"a": 0.176, "b": 0.171, "c": 0.188}}}, "ground_state": {"method": "r²SCAN+rVV10", "program": "dft", "energy_above_hull_meV_per_atom": 47, "magnetic_order": "none"}, "notes_on_the_results": {"notes": ["The zone's boundary is listed only where a wave doubles the cell. The softest mode there has 48% of its kinetic energy on N, 33% on B and 19% on H.", "The displacements are rough, since they rest on long waves that slide layers, chains or molecules past one another.", "The remaining notes are on the crystal's structure and ground state.", "The crystal's relaxation began in space group P2_1 with 16 atoms in the primitive cell, and ended within 0.03 Å of the higher symmetry of space group Cmc2_1."]}, "run_times": {"this_property": ["r²SCAN+rVV10 single point (16 atoms, 128 k-points): 5 s on 4 vCPUs (AMD EPYC).", "r²SCAN+rVV10 single point, 170 runs: from 2 s (16 atoms, 128 k-points) to 9 s (64 atoms, 32 k-points) on 16 vCPUs (AMD EPYC), summing to 13 min.", "r²SCAN DFPT permittivity and Born charges with their ground state (16 atoms, 72 k-points, further k-points of its own for the field's response): 5 s on 16 vCPUs (AMD EPYC).", "phonopy, phonon spectrum and thermal properties from given force constants (16 atoms): 4 s on 4 vCPUs (AMD EPYC).", "phonopy, phonon density of states from given force constants (16 atoms): 3 s on 4 vCPUs (AMD EPYC).", "phonopy, phonon dispersion from given force constants (16 atoms): 2 s on 4 vCPUs (AMD EPYC).", "Together these used 3.5 vCPU-hours."]}}